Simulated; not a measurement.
{"material": "amorphous SiO₂/largely crystalline HfO₂ with an oxide layer of 50% Dy and 50% Zr, at 3.6×10¹⁴ cations/cm²", "family": "thinner and thicker dipole layers between amorphous silica and largely crystalline hafnia", "design": {"dopant": "Dy", "codopant": "Zr", "share": 50, "cations": 4}, "added_cations_1e14_per_cm2": {"Dy": 1.81, "Zr": 1.81}, "method": "Learned potentials made this structure. NEP89 quenched the two films, and PET-MAD relaxed them, and then, with every mass set to 25 u, melted the middle of the stack at 5000 K, held it at 3200 K for 4.5 ps, cooled it to 1400 K in 9 ps and then to 100 K, and relaxed it. r²SCAN in our DFT code at 500 eV (PAW, Γ point, dipole correction) then relaxed it for up to 12 steps, towards 0.12 eV/Å. Atoms tagged 0 stayed where the potentials put them, and those tagged 2 moved as one body. The undoped stacks' and crystalline oxides' values were calculated beforehand in our DFT code, with the same PAW files. A threshold shift is the vacuum step of a blank, which is the same stack with a layer of HfO₂, less this stack's. The learned potential is poor for open 4f shells, so it melted Y in place of Dy, and only the DFT relaxation tells the two apart. There Dy is trivalent, with its 4f electrons held in the core, so their levels are left out of the gap. The blank's layer has as many cations as this one. What HSE06 adds to the blank is taken from a blank with eight. No cell was tested for whether bonds still join the silica to the hafnia.", "check_against_measurements": "At this dose the method failed its check. With La, Al and Y, mean shifts from the blank were 0.165 V off, where predicting no shift gives 0.166, though the three came out in the measured order. From the stack with no layer, which wasn't the check's zero, they were 0.05 V off. The measured values were interpolated or scaled from other doses, and the other elements and quantities are unchecked at this one. Measured with Dy alone, in other stacks: about −0.25 V from a 1 nm cap, of which an unknown share reached the interface (Van Elshocht et al., Journal of Vacuum Science and Technology B 27, 209, 2009). No measured shift was compared for Zr.", "limits": "There is no silicon channel, gate metal or fixed charge, and the layer was put at the interface by hand. The potentials have no explicit long-range electrostatics. PET-MAD's energies favour large dipoles more than r²SCAN's do, so it probably exaggerates differences between layers. The slab's free faces can set its gap. The melt's height is fixed by an assumed volume for each oxide, which the added thickness mostly repeats.", "note": "This is one small glass. Its step scatters from glass to glass by 0.6 to 1.2 V, depending on the layer, so only the mean of many is a prediction. A state's shares are as our DFT code divides it among the atoms, and another division would give other shares.", "caution": "Some of these results are doubtful; see the notes after them.", "zero_of_the_shifts": "The blank only adds HfO₂ to HfO₂, which should shift nothing, yet its vacuum step lies 0.21 ± 0.05 V from that of the stack with no layer, for an unknown cause. So the zero of these shifts is unsure by about that much, and those from the blank were mostly more negative than the measured ones. This layer's mean shift is negative from the blank and positive from the stack with no layer, so the calculation doesn't show which way it moves a threshold.", "threshold_shift_of_all_cells_V": {"mean": -0.064, "standard_error": 0.065, "cells": 128, "mean_from_the_stack_with_no_layer": 0.15}, "r2SCAN": {"vacuum_step_hafnia_less_silica_eV": -1.351, "slab_gap_eV": 4.548, "highest_filled_state_shares": {"Si": 0.0, "O": 0.95, "Hf": 0.05, "Zr": 0.0, "Dy": 0.0}, "lowest_empty_state_shares": {"Si": 0.0, "O": 0.4, "Hf": 0.56, "Zr": 0.04, "Dy": 0.0}, "threshold_shift_V": -0.512, "largest_force_left_eV_per_angstrom": 0.101, "dopants": {"Dy": {"effective_coordination_number": 5.21, "oxygen_bond_angstrom": 2.262, "share_of_its_oxygens_on_Si": 0.2, "share_of_its_oxygens_on_Hf": 0.9}, "Zr": {"effective_coordination_number": 4.54, "oxygen_bond_angstrom": 2.037, "share_of_its_oxygens_on_Si": 0.44, "share_of_its_oxygens_on_Hf": 0.56}}, "Si_O_Si_bridges": 44, "oxygens_on_one_Si": 8, "O_O_bonds": 0}, "structure_from_the_learned_potentials": {"cell_angstrom": [10.5, 10.5, 28.0], "elements": "Si O Si O O O O O O Si O O O O Si Si O Si O Si O O O O Si O Si Si O O Si O O Si Si Si O O O Si O Si O O O Si Si Si Si O O O O O O O O O O O Si Si O O Si O O Si O O O O Hf O O O O O O O O O O O Hf Hf Hf O Hf O O O O O Hf Hf O O Hf O Hf O O O Hf O O O O Hf Hf O O Hf O O O O Hf Hf O O Hf Hf O O Hf O O Hf O O O Hf Hf O O O Hf O Hf O Hf O Zr O Zr Dy O O Dy O O O O", "tags": "11101010110010101110000110000110000010011010110111100110111000100001110011112122211211121222111221212222121122212221211121121112211112211221222211111111111", "positions_angstrom": [[6.329, 9.765, 10.845], [10.336, 1.281, 10.586], [2.761, 8.956, 11.912], [9.895, 1.526, 6.327], [7.114, 4.749, 13.244], [2.95, 8.216, 5.605], [6.112, 8.847, 16.69], [3.954, 6.67, 9.029], [9.335, 0.63, 13.011], [9.998, 1.798, 12.123], [7.539, 0.433, 5.558], [5.524, 9.154, 5.53], [1.573, 7.91, 11.733], [8.316, 4.594, 7.97], [9.622, 10.062, 14.207], [4.426, 3.384, 8.852], [6.572, 2.548, 12.158], [7.26, 4.073, 9.147], [2.173, 2.244, 10.54], [0.412, 2.685, 6.87], [1.203, 8.597, 7.516], [1.874, 0.763, 8.494], [1.94, 2.366, 6.453], [7.562, 4.746, 10.625], [10.149, 7.001, 13.589], [10.326, 4.081, 6.305], [7.068, 9.426, 6.0], [8.041, 10.284, 8.599], [0.317, 2.795, 8.498], [5.792, 8.446, 10.048], [2.367, 1.663, 12.035], [9.375, 7.399, 7.55], [2.1, 6.208, 7.099], [9.219, 7.242, 5.932], [4.06, 9.236, 6.259], [2.875, 1.327, 7.304], [0.96, 2.09, 12.84], [3.12, 4.274, 8.524], [8.546, 5.795, 5.607], [7.614, 3.834, 12.03], [9.946, 8.628, 13.545], [1.636, 7.568, 6.326], [0.494, 10.485, 15.067], [5.764, 4.244, 8.499], [7.103, 2.545, 9.732], [5.91, 2.117, 10.758], [8.265, 1.59, 6.435], [4.357, 8.232, 9.295], [0.655, 6.984, 10.806], [4.616, 3.025, 10.413], [7.771, 10.072, 10.159], [0.289, 7.352, 5.4], [3.415, 0.221, 6.26], [10.227, 6.373, 12.028], [3.419, 8.94, 10.417], [9.588, 9.929, 8.264], [8.805, 6.483, 14.343], [5.433, 0.593, 10.529], [3.435, 8.388, 13.288], [7.849, 1.303, 8.014], [10.303, 8.498, 8.313], [2.657, 5.803, 8.573], [1.509, 6.013, 9.777], [7.112, 9.356, 7.632], [8.732, 4.411, 6.426], [4.313, 8.902, 7.81], [8.168, 8.371, 5.398], [1.005, 1.732, 9.518], [2.311, 0.008, 12.135], [10.344, 7.993, 9.838], [4.19, 2.051, 7.95], [7.878, 3.098, 5.934], [4.406, 9.99, 17.181], [0.865, 3.193, 18.56], [0.849, 6.025, 18.916], [9.438, 6.016, 17.084], [0.787, 4.276, 22.601], [4.19, 3.236, 18.576], [4.289, 4.276, 22.601], [0.788, 9.525, 22.601], [9.54, 1.866, 20.592], [7.769, 8.502, 18.692], [2.718, 3.204, 16.427], [7.788, 9.524, 22.6], [6.147, 9.673, 14.368], [4.218, 4.613, 16.935], [6.113, 7.358, 18.364], [4.29, 9.524, 22.601], [2.629, 7.287, 18.386], [6.039, 9.842, 20.781], [6.037, 1.869, 20.592], [9.54, 9.841, 20.78], [6.078, 3.676, 16.928], [7.72, 5.987, 19.001], [9.53, 2.159, 18.511], [2.538, 8.374, 22.172], [4.285, 7.084, 22.539], [5.973, 7.782, 14.133], [9.54, 3.125, 22.174], [9.481, 0.787, 17.071], [4.289, 5.709, 21.071], [7.791, 4.275, 22.602], [7.791, 7.083, 22.542], [4.29, 1.835, 22.548], [9.627, 7.392, 18.468], [2.538, 4.594, 20.783], [9.523, 8.786, 16.946], [6.416, 9.762, 12.44], [9.54, 4.589, 20.779], [6.039, 3.124, 22.174], [9.54, 8.374, 22.172], [7.794, 0.726, 18.962], [0.789, 7.083, 22.545], [4.29, 0.462, 21.076], [2.533, 7.12, 20.587], [4.356, 8.48, 18.607], [0.79, 1.834, 22.547], [6.11, 0.803, 17.038], [7.855, 4.675, 17.458], [0.607, 10.064, 17.168], [2.541, 1.872, 20.593], [4.285, 0.714, 18.892], [7.828, 10.004, 17.292], [2.539, 3.126, 22.176], [2.507, 0.563, 16.984], [0.999, 8.499, 18.43], [2.538, 2.063, 18.452], [6.04, 4.592, 20.783], [6.04, 7.117, 20.589], [6.004, 2.18, 18.49], [6.62, 6.189, 16.67], [7.756, 3.246, 18.886], [8.112, 10.035, 14.997], [7.79, 0.459, 21.074], [0.788, 5.711, 21.071], [4.45, 0.022, 15.094], [4.421, 5.922, 18.631], [7.789, 1.833, 22.543], [0.79, 0.462, 21.075], [9.104, 3.147, 12.138], [7.791, 5.708, 21.072], [9.542, 7.117, 20.589], [6.039, 8.374, 22.171], [2.54, 9.846, 20.784], [2.998, 7.144, 14.887], [3.484, 2.115, 13.059], [6.826, 6.146, 14.596], [2.61, 1.341, 14.861], [1.061, 6.648, 14.406], [0.762, 0.697, 18.915], [0.692, 4.725, 17.031], [4.437, 5.69, 15.113], [2.975, 8.449, 16.434], [9.355, 3.455, 16.885], [2.524, 5.958, 16.822]]}, "structure_after_r2SCAN": {"cell_angstrom": [10.5, 10.5, 28.0], "elements": "Si O Si O O O O O O Si O O O O Si Si O Si O Si O O O O Si O Si Si O O Si O O Si Si Si O O O Si O Si O O O Si Si Si Si O O O O O O O O O O O Si Si O O Si O O Si O O O O Hf O O O O O O O O O O O Hf Hf Hf O Hf O O O O O Hf Hf O O Hf O Hf O O O Hf O O O O Hf Hf O O Hf O O O O Hf Hf O O Hf Hf O O Hf O O Hf O O O Hf Hf O O O Hf O Hf O Hf O Zr O Zr Dy O O Dy O O O O", "tags": "11101010110010101110000110000110000010011010110111100110111000100001110011112122211211121222111221212222121122212221211121121112211112211221222211111111111", "positions_angstrom": [[6.363, 9.746, 10.812], [10.41, 1.22, 10.554], [2.804, 8.983, 11.835], [9.895, 1.526, 6.327], [7.245, 4.622, 13.218], [2.95, 8.216, 5.605], [6.428, 8.697, 16.473], [3.954, 6.67, 9.029], [9.545, 0.514, 12.934], [10.116, 1.744, 12.085], [7.539, 0.433, 5.558], [5.524, 9.154, 5.53], [1.569, 8.002, 11.632], [8.316, 4.594, 7.97], [9.91, 9.94, 14.091], [4.426, 3.384, 8.852], [6.628, 2.468, 12.127], [7.262, 4.062, 9.136], [2.204, 2.3, 10.471], [0.412, 2.685, 6.87], [1.203, 8.597, 7.516], [1.874, 0.763, 8.494], [1.94, 2.366, 6.453], [7.617, 4.695, 10.616], [10.326, 6.868, 13.543], [10.326, 4.081, 6.305], [7.068, 9.426, 6.0], [8.041, 10.284, 8.599], [0.317, 2.795, 8.498], [5.815, 8.418, 10.04], [2.464, 1.726, 11.952], [9.375, 7.399, 7.55], [2.1, 6.208, 7.099], [9.219, 7.242, 5.932], [4.06, 9.236, 6.259], [2.875, 1.327, 7.304], [1.065, 2.113, 12.778], [3.12, 4.274, 8.524], [8.546, 5.795, 5.607], [7.694, 3.73, 11.982], [10.166, 8.49, 13.462], [1.636, 7.568, 6.326], [0.824, 10.349, 14.874], [5.764, 4.244, 8.499], [7.093, 2.532, 9.705], [5.921, 2.084, 10.74], [8.265, 1.59, 6.435], [4.383, 8.222, 9.275], [0.687, 6.985, 10.769], [4.641, 3.013, 10.408], [7.802, 10.071, 10.151], [0.289, 7.352, 5.4], [3.415, 0.221, 6.26], [10.369, 6.266, 11.986], [3.441, 8.987, 10.343], [9.588, 9.929, 8.264], [8.958, 6.38, 14.259], [5.441, 0.559, 10.509], [3.516, 8.316, 13.136], [7.849, 1.303, 8.014], [10.303, 8.498, 8.313], [2.657, 5.803, 8.573], [1.528, 6.008, 9.76], [7.112, 9.356, 7.632], [8.732, 4.411, 6.426], [4.313, 8.902, 7.81], [8.168, 8.371, 5.398], [1.028, 1.739, 9.494], [2.455, 0.059, 12.134], [10.312, 7.959, 9.825], [4.19, 2.051, 7.95], [7.878, 3.098, 5.934], [4.719, 9.85, 16.981], [1.223, 3.078, 18.269], [1.209, 5.87, 18.627], [9.792, 5.864, 16.808], [1.166, 4.145, 22.324], [4.564, 3.111, 18.324], [4.667, 4.145, 22.324], [1.167, 9.394, 22.324], [9.919, 1.736, 20.314], [8.123, 8.354, 18.448], [3.084, 3.052, 16.192], [8.167, 9.393, 22.323], [6.43, 9.608, 14.3], [4.587, 4.472, 16.703], [6.454, 7.229, 18.143], [4.668, 9.394, 22.324], [2.964, 7.135, 18.145], [6.418, 9.711, 20.504], [6.416, 1.738, 20.315], [9.918, 9.71, 20.503], [6.431, 3.511, 16.649], [8.101, 5.842, 18.719], [9.903, 2.042, 18.235], [2.917, 8.243, 21.895], [4.664, 6.953, 22.262], [6.099, 7.753, 13.93], [9.918, 2.994, 21.897], [9.854, 0.627, 16.854], [4.668, 5.578, 20.794], [8.17, 4.144, 22.325], [8.17, 6.952, 22.264], [4.669, 1.704, 22.271], [9.976, 7.224, 18.202], [2.917, 4.463, 20.506], [9.896, 8.632, 16.714], [6.566, 9.773, 12.386], [9.918, 4.458, 20.502], [6.418, 2.993, 21.898], [9.918, 8.243, 21.895], [8.134, 0.617, 18.694], [1.168, 6.952, 22.268], [4.669, 0.332, 20.798], [2.912, 6.989, 20.31], [4.685, 8.342, 18.382], [1.168, 1.703, 22.27], [6.467, 0.643, 16.743], [8.211, 4.527, 17.159], [0.981, 9.898, 16.969], [2.919, 1.741, 20.316], [4.669, 0.598, 18.63], [8.194, 9.856, 17.072], [2.918, 2.995, 21.899], [2.849, 0.424, 16.784], [1.345, 8.357, 18.242], [2.898, 1.959, 18.192], [6.419, 4.461, 20.506], [6.418, 6.987, 20.312], [6.382, 2.037, 18.202], [6.862, 6.03, 16.482], [8.128, 3.127, 18.598], [8.424, 9.912, 14.887], [8.169, 0.328, 20.797], [1.167, 5.58, 20.794], [4.695, -0.096, 14.907], [4.768, 5.783, 18.405], [8.168, 1.702, 22.266], [1.169, 0.331, 20.798], [9.176, 3.052, 12.099], [8.17, 5.578, 20.795], [9.921, 6.986, 20.312], [6.418, 8.244, 21.894], [2.919, 9.715, 20.507], [3.243, 7.008, 14.684], [3.618, 2.204, 12.916], [6.942, 6.109, 14.431], [2.886, 1.174, 14.659], [1.254, 6.481, 14.326], [1.136, 0.583, 18.669], [1.046, 4.584, 16.706], [4.731, 5.584, 14.86], [3.241, 8.316, 16.234], [9.712, 3.3, 16.59], [2.895, 5.804, 16.581]]}, "notes_on_the_results": {"known_limit": "Where our DFT code holds a lanthanide's 4f shell in the core, it uses pslibrary's PAW files with an added f projector. That projector was set by agreement with VASP, so a repeat in VASP isn't wholly independent. "}, "run_times": ["melt and quench of 2 cells with the learned potential PET-MAD, 64 runs (155 atoms): 1,913 to 5,503 s each on 4 vCPUs (AMD EPYC, Intel Xeon).", "r²SCAN relaxation in our DFT code, 128 runs (155 atoms): 96 to 713 s each on 16 vCPUs (AMD EPYC, Intel Xeon).", "HSE06 single point in our DFT code, 4 runs (155 atoms): 552 to 812 s each on 16 vCPUs (AMD EPYC)."]}